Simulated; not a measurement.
{"material": "amorphous Hf₇₆La₁₉Si₅ oxide", "nominal_atomic_percent": {"Hf": 26.16, "La": 6.54, "O": 65.58, "Si": 1.72}, "how_its_cells_were_made": "The learned potential PET-MAD-S 1.6 cooled 6 melts of about 99 atoms (starting temperature 4100 to 4500 K) at 91 to 99 K/ps, with its pressure corrected to DFT's, to 45% of their starting temperature, and then to 300 K in a few ps. VASP, in r²SCAN+rVV10 without spin, then relaxed each glass's atoms and volume at 0 K. Springs kept the hot anions from pairing. So fast a quench leaves more disorder than a real glass has, and the composition may really crystallise or unmix.", "cell": "Number 4 of 6. One cell's values scatter about the glass's.", "atoms_in_the_cell": {"Hf": 26, "La": 6, "O": 65, "Si": 2}, "structure": {"method": "A learned potential's quench, last relaxed in r²SCAN+rVV10 by our DFT code.", "cubic_cell_side_angstrom": 10.863, "positions_angstrom": {"Hf": [[3.37, 10.7, 1.95], [1.99, 6.66, 6.19], [5.47, 0.08, 9.69], [8.45, 9.73, 0.04], [10.76, 9.12, 7.99], [10.16, 4.5, 4.63], [4.04, 8.16, 3.88], [2.07, 6.37, 9.68], [9.79, 1.46, 5.88], [9.46, 7.46, 2.33], [3.55, 0.75, 5.35], [3.21, 2.85, 2.77], [1.9, 6.08, 2.52], [6.45, 10.16, 5.18], [4.57, 7.58, 0.26], [9.15, 4.5, 1.41], [7.76, 7.12, 5.07], [2.16, 3.53, 5.75], [0.77, 8.9, 0.2], [7.17, 8.59, 7.96], [5.11, 5.73, 6.55], [6.23, 4.65, 2.76], [3.68, 9.08, 7.62], [1.15, 3.59, 10.6], [8.22, 1.53, 3.17], [0.04, 1.19, 1.65]], "La": [[5.22, 3.96, 10.16], [2.18, 0.95, 9.05], [0.69, 9.46, 4.46], [6.71, 2.89, 5.98], [8.64, 2.04, 9.7], [9.68, 5.67, 8.21]], "O": [[0.32, 2.78, 5.28], [4.94, 9.09, 1.9], [4.06, 6.02, 10.01], [0.34, 7.46, 9.6], [5.58, 9.36, 6.9], [7.53, 10.4, 9.03], [6.93, 10.7, 3.13], [6.18, 6.32, 0.72], [7.94, 5.89, 3.1], [0.19, 1.77, 10.4], [10.62, 10.68, 6.69], [2.36, 0.91, 3.62], [1.43, 10.66, 1.07], [5.05, 8.7, 9.41], [1.48, 2.66, 1.63], [4.47, 4.19, 1.94], [2.94, 3.03, 9.97], [1.77, 9.56, 8.8], [5.49, 0.99, 5.88], [9.95, 9.22, 1.32], [2.4, 1.84, 6.76], [2.62, 7.99, 0.14], [6.26, 1.92, 9.66], [2.77, 7.26, 8.01], [3.83, 0.06, 10.81], [3.19, 5.0, 6.59], [6.55, 10.44, 0.57], [8.91, 6.42, 0.59], [9.88, 4.05, 10.51], [2.54, 9.2, 3.04], [7.56, 5.38, 9.46], [6.19, 8.13, 4.21], [7.3, 3.93, 1.11], [1.71, 5.31, 0.65], [2.0, 4.43, 3.74], [0.54, 7.98, 6.48], [10.17, 9.98, 9.8], [4.42, 1.46, 2.12], [0.65, 5.14, 6.06], [9.69, 2.82, 2.3], [8.86, 0.78, 1.02], [3.79, 2.81, 4.74], [7.99, 0.77, 5.17], [2.01, 7.18, 4.28], [9.13, 7.9, 8.01], [10.46, 5.47, 2.82], [3.83, 6.79, 2.33], [4.0, 7.45, 5.86], [5.92, 5.18, 4.84], [2.64, 9.89, 6.07], [5.62, 4.19, 7.64], [4.56, 10.15, 4.24], [8.9, 5.52, 5.83], [1.04, 4.83, 8.91], [10.16, 0.58, 3.55], [6.67, 2.85, 3.45], [9.46, 7.96, 4.21], [8.82, 3.0, 4.69], [7.91, 8.99, 6.04], [6.73, 6.84, 6.97], [8.97, 2.4, 7.43], [7.52, 8.0, 10.03], [0.63, 7.56, 1.87], [4.14, 0.15, 8.18], [7.65, 8.57, 1.78]], "Si": [[7.5, 6.49, 10.62], [6.48, 9.65, 2.0]]}}, "density": {"method": "The volume that VASP's r²SCAN+rVV10 gave after the learned potential's quench.", "known_error": "It was 4% from the measured density (root mean square) in 45 oxide glasses and dense films.", "g_per_cm3": 8.51}, "thermal_conductivity": {"method": "Calculated by the harmonic theory of Allen and Feldman, in r²SCAN+rVV10 without spin, by our plane-wave PAW DFT code. That relaxed the cell's atoms again at its volume, to 0.003 eV/Å, and found its force constants by perturbation theory, at 500 eV and Γ. They were interpolated to 4×4×4 wavevectors, with the long-ranged forces of the Born charges. A mode's diffusivity sums its couplings to the others by the heat flux, and we gave that sum's delta function a Gaussian's standard deviation of 1.1 meV, which is four spacings of the lower half of the modes. The modes have Bose–Einstein statistics, and the structure is frozen at every temperature. Anharmonicity, the long free paths of sound waves, any electrons' heat and a film's interfaces are left out.", "known_error": "It usually reads low, and it failed its check on films. For about 55 bulk oxide glasses at room temperature, it gave a median 0.8 of the measured value, and 0.65 to 1.1 for eight in ten. About a quarter of those were measured as diffusivities, which we multiplied by our own heat capacities. For 19 oxide and nitride films the median was 0.8 too, but that range was 0.5 to 1.6, and it predicted the changes between one laboratory's films no better than assuming none. In–Zn and In–Ga–Zn oxides read 0.45 to 0.75, and no oxide of Hf or Zr could be checked. Other temperatures are nearly unchecked, and the cold values can be much lower still, as Si₃N₄'s was at 100 K.", "at_300_k_w_per_m_k": 0.771, "along_x_y_and_z_at_300_k_w_per_m_k": [0.785, 0.82, 0.707], "by_temperature_w_per_m_k": {"100 K": 0.395, "150 K": 0.535, "200 K": 0.64, "250 K": 0.716, "300 K": 0.771, "400 K": 0.839, "500 K": 0.877, "600 K": 0.899}}, "dielectric_response": {"method": "Perturbation theory in r²SCAN+rVV10 by our DFT code, on a shifted 2×2×2 mesh, with the ions' part from the harmonic modes at Γ. One soft mode can dominate that part in a cell.", "known_error": "These weren't themselves checked against measurements. In 356 oxide cells both constants were a median 2% above those of a method in VASP, whose static constant erred by about 25% against measured oxides. That one was 1.6 to 1.8 times too high for five of nine films with much La or Zr, and only 0.4 to 0.6 of the four highest measured constants, those of Nb₂O₅, SrTa₂O₆, LaLuO₃ and a bismuth borate.", "electronic_dielectric_constant": 4.24, "static_dielectric_constant": 27.1, "mean_born_charges_e": {"Hf": 4.92, "La": 4.32, "O": -2.47, "Si": 3.51}}, "run_times": ["r²SCAN+rVV10 relaxation, perturbation theory with a field and Allen–Feldman sums in our DFT code (99 atoms): 799 s on 16 vCPUs (AMD EPYC)."]}